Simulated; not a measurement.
{"material": "Pm-3m YB₆(111) on Pm-3n V₃Ge(111)", "family": "joints between two conductors", "design": {"substrate": "V3Ge", "film": "YB6", "fit": 1}, "method": "One abrupt interface between two stoichiometric slabs in vacuum, at 0 K, with the film strained to the substrate. Indices are on the axes of each space group's standard setting. Each crystal was relaxed beforehand in r²SCAN+rVV10 in VASP. The learned potential PET-MAD ranked its faces and endings, and with D3 chose the arrangement, and but for magnetic metals and some other magnets set the film's thinning and inner displacements and each slab's far face, which DFT holds as they are. r²SCAN+rVV10 in our DFT code (PAW, 480 eV, dipole correction) relaxed up to 6 Å on each side of the interface, and the same atoms of each slab alone, for up to three pairs of endings. The values are those of the pair with the highest work of separation less the cost of its two cuts, which is the potential's less what the bare slabs gain in DFT.", "check_against_measurements": {"summary": "The works were compared with published values for 30 pairs. The 6 pairs of solid elements, whose values rest on estimated surface energies, were 0.27 J/m² off (root mean square), but the 24 of a metal on a carbide, nitride or boride, mostly measured as liquid drops and then raised by 28% (the median by which the solid metals' calculated surface energies exceed their liquids' measured surface tensions), were 1.3 J/m² too high on average, and their differences hardly beat predicting none (1.15 against 1.26 J/m²). The work functions of 41 faces, nearly all of elements, were 0.31 eV off, and 0.11 eV too low on average. Works between other compounds, and the distance, are unchecked. About a fifth of the library was added after this comparison: most of its magnets, ordered alloys and semimetals, every crystal of over 24 atoms, and those with Pr, Nd or a noble gas.", "properties": {"work of separation": {"bar": "missed, with an error in a change of 1.18 J/m², against a bar of 0.45 and 1.44 for predicting no change", "least_change_taken_as_resolved": "1.45 J/m²"}, "contact potential": {"bar": "missed, with an error in a change of 0.41 eV, against a bar of 0.30 and 0.82 for predicting no change", "least_change_taken_as_resolved": "0.45 eV"}}}, "warnings": ["V₃Ge is taken to have no magnetic order, and so has no spin here, whether or not r²SCAN would give it a moment.", "Nothing tests how far the two crystals would react in time, or whether this interface could be grown. Other faces, endings or oxygen contents can give very different values."], "caution": "Some of these results are doubtful; see the notes after them.", "substrate": {"formula": "V3Ge", "space_group": "Pm-3n", "lattice_lengths_A": [4.73, 4.73, 4.73], "face": "(111)", "cells_in_the_ending": 1, "outer_planes_before_relaxing": "V₃, Ge at 0.7 Å, V₃ at 1.4 Å, Ge at 2.0 Å", "on_the_relaxed_bare_face": "each element's outermost atom lies at a depth of 0.0 Å for V and 0.5 Å for Ge", "bare_work_function_eV": 3.93}, "film": {"formula": "YB6", "space_group": "Pm-3m", "lattice_lengths_A": [4.086, 4.086, 4.086], "face": "(111)", "cells_in_the_ending": 1, "outer_planes_before_relaxing": "B₃, Y at 0.5 Å, B₃ at 0.9 Å, B₃ at 2.4 Å", "on_the_relaxed_bare_face": "each element's outermost atom lies at a depth of 0.0 Å for B and 0.6 Å for Y", "note": "The lattice lengths are the unstrained crystal's, and the bare levels the strained film's.", "bare_work_function_eV": 4.19}, "fit": "4 cells of YB₆(111) on 3 of V₃Ge(111), with [01-1] along [1-21], in 116.2 Å² and 248 atoms; the film is strained by +0.2% and +0.2% in the plane and −0.1% along its normal", "values": {"work_of_separation_J_per_m2": 3.11, "shortest_distance_across_A": 2.0, "contact_potential_eV": 0.25}, "standard_errors": {}, "definitions": {"work_of_separation_J_per_m2": "The energy to part the interface into two relaxed slabs, with the film still strained.", "shortest_distance_across_A": "The shortest distance between an atom of the substrate and one of the film.", "contact_potential_eV": "The film's work function less the substrate's, on the bare faces that join."}, "search": ["the learned potential PET-MAD, with D3's dispersion, relaxed 32 placings of 2 pairs of endings, and has a work of separation of 3.46 J/m² for this one", "V₃Ge ends, before relaxing and in one cell of its face, in V₃, Ge at 0.7 Å, V₃ at 1.4 Å, Ge at 2.0 Å", "YB₆ ends, before relaxing and in one cell of its face, in B₃, Y at 0.5 Å, B₃ at 0.9 Å, B₃ at 2.4 Å"], "other_endings": ["in the same DFT with V₃Ge ending in Ge, V₃ at 0.7 Å, Ge at 1.4 Å, V₃ at 2.0 Å, which ranks 0.82 J/m² behind: contact potential +0.03 eV and work of separation 2.30 J/m², with a bare work function of 4.15 eV for V₃Ge and B–Ge nearest across (its joined cell's furthest atom, of B, moved 0.64 Å)"], "bonding": "shortest distance across 2.00 Å (B–V, the film's atom first); contacts within 1.17 times their covalent radii and 0.7 Å of both atoms' shortest: B–V 40.4 per nm² at 2.00–2.60 Å, B–Ge 0.9 per nm² at 2.19 Å, Y–V 4.3 per nm² at 2.84–3.44 Å, Y–Ge 0.9 per nm² at 3.02 Å", "structure": {"cell_A": [[0.0, 11.586, 0.0], [-10.033, -5.793, 0.0], [0.0, 0.0, 35.84]], "symbols": "Ge V V V Ge V V V Ge V V V Ge V V V Ge V V V Ge V V V Ge V V V Ge V V V Ge V V V Ge V V V Ge V V V Ge V V V Ge V V V Ge V V V Ge V V V Ge V V V Ge V V V Ge V V V Ge V V V Ge V V V Ge V V V Ge V V V Ge V V V Ge V V V Ge V V V Ge V V V Ge V V V B B B Y B B B B B B Y B B B B B B Y B B B B B B Y B B B B B B Y B B B B B B Y B B B B B B Y B B B B B B Y B B B B B B Y B B B B B B Y B B B B B B Y B B B B B B Y B B B B B B Y B B B B B B Y B B B B B B Y B B B B B B Y B B B B B B Y B B B B B B Y B B B B B B Y B B B B B B Y B B B", "substrate_atoms": 108, "positions_from_the_learned_potential_A": [[-6.7, -0.0, 6.5], [-2.47, 3.31, 7.18], [-4.98, 2.0, 7.18], [-2.6, 0.48, 7.18], [-6.69, 3.86, 7.85], [-4.11, 4.28, 8.42], [-8.34, 5.89, 8.41], [-7.63, 1.42, 8.42], [-3.35, 1.93, 9.21], [-5.83, 5.33, 9.81], [-8.39, 3.87, 9.81], [-5.85, 2.38, 9.81], [-6.69, -0.0, 10.48], [-4.19, 0.47, 11.18], [-1.66, 1.93, 11.18], [-4.19, 3.4, 11.18], [-6.69, 3.86, 11.83], [-5.85, 1.45, 12.52], [-1.67, 0.0, 12.52], [-9.2, 4.34, 12.52], [-3.36, 1.96, 13.2], [-7.54, 2.45, 13.95], [-5.07, 3.88, 13.93], [-7.49, 5.26, 13.98], [-6.71, -0.02, 14.53], [-2.48, 3.46, 15.16], [-5.12, 1.95, 15.19], [-2.41, 0.46, 15.11], [-6.73, 3.86, 16.13], [-4.19, 4.37, 16.68], [-5.1, -0.07, 16.54], [-7.47, 1.41, 16.7], [-3.29, 1.94, 16.86], [-4.97, 5.98, 18.29], [-8.98, 3.33, 18.11], [-5.44, 1.65, 18.15], [-0.01, -0.0, 6.5], [-5.82, -2.49, 7.18], [-8.32, -3.8, 7.18], [-5.94, 6.28, 7.18], [-0.0, 3.86, 7.85], [-7.45, -1.52, 8.42], [-1.66, 5.89, 8.41], [-0.94, 1.42, 8.42], [-6.69, -3.86, 9.21], [-9.18, -0.46, 9.81], [-1.7, 3.87, 9.81], [-9.2, -3.41, 9.81], [-0.0, -0.0, 10.48], [-7.54, 6.26, 11.18], [-5.0, 7.72, 11.18], [-7.53, -2.4, 11.18], [-10.03, -1.93, 11.83], [-9.2, -4.34, 12.52], [-5.02, 5.79, 12.52], [-2.51, 4.34, 12.52], [-6.7, 7.68, 13.25], [-0.81, 2.4, 13.89], [-8.36, -1.97, 13.9], [-0.87, 5.31, 13.88], [-9.95, 5.82, 14.53], [-5.82, -2.39, 15.2], [-8.35, -3.91, 15.35], [-5.79, 6.21, 15.32], [-10.0, -1.9, 15.92], [-7.55, -1.38, 16.67], [-8.3, 5.77, 17.22], [-0.71, 1.46, 16.57], [-6.6, 7.75, 17.13], [-9.2, -0.24, 18.01], [-1.6, 3.51, 17.89], [-9.09, -3.1, 18.07], [-3.35, 5.79, 6.5], [-9.16, 3.31, 7.18], [-1.63, 7.79, 7.18], [-9.29, 0.48, 7.18], [-3.35, -1.93, 7.85], [-0.76, 10.07, 8.42], [-5.0, 0.1, 8.41], [-4.28, 7.21, 8.42], [-0.0, 7.72, 9.21], [-2.49, -0.46, 9.81], [-5.05, -1.92, 9.81], [-2.51, 8.18, 9.81], [-3.35, 5.79, 10.48], [-0.85, 6.26, 11.18], [-8.34, 1.93, 11.18], [-0.84, 9.19, 11.18], [-3.34, 9.65, 11.83], [-2.51, 7.24, 12.52], [-8.36, -0.0, 12.52], [-5.85, -1.45, 12.52], [-10.02, 1.94, 13.2], [-4.18, 8.2, 13.85], [-1.61, 9.7, 13.85], [-4.21, -0.45, 13.83], [-3.39, 5.79, 14.53], [-9.2, 3.44, 15.28], [-1.76, 7.7, 15.09], [-9.13, 0.42, 15.12], [-3.29, -1.85, 15.81], [-0.87, 10.45, 16.61], [-1.81, 5.66, 16.63], [-3.95, 7.36, 16.58], [-0.14, 7.49, 16.86], [-3.09, -0.27, 17.95], [-4.89, -2.11, 17.82], [-2.01, 8.72, 17.85], [-7.22, 3.03, 29.33], [-0.82, 10.91, 29.34], [-0.81, 6.72, 29.34], [-2.96, 8.81, 28.75], [-8.66, 3.03, 28.62], [-0.11, 9.67, 28.62], [-0.1, 7.96, 28.62], [-0.6, 8.81, 27.16], [-9.14, 2.16, 27.16], [-9.15, 3.88, 27.16], [-1.28, 5.91, 26.66], [-1.94, 8.81, 26.23], [-3.46, -1.89, 26.23], [-3.47, 7.93, 26.23], [-3.96, 8.81, 24.82], [-2.45, 7.94, 24.82], [-2.45, 9.68, 24.82], [-9.64, 3.02, 24.37], [-5.3, -2.71, 23.92], [-1.75, 6.8, 23.89], [-1.82, -0.74, 23.87], [-7.31, 3.05, 22.53], [-0.84, 10.8, 22.43], [-0.74, 6.77, 22.47], [-3.12, 9.0, 22.12], [-8.62, 3.01, 21.59], [-0.15, 9.6, 21.51], [-10.03, 2.06, 21.47], [-0.57, 8.66, 19.98], [-8.92, 2.06, 20.06], [-9.1, 3.92, 20.2], [-1.57, 5.93, 19.94], [-2.26, 8.41, 19.83], [-3.34, 9.52, 19.36], [-3.67, 7.81, 18.92], [-2.21, 0.13, 29.33], [-5.84, 2.22, 29.34], [-5.83, -1.97, 29.34], [-7.97, 0.12, 28.75], [-3.64, 0.13, 28.62], [-5.12, 0.98, 28.62], [-5.12, -0.73, 28.62], [-5.62, 0.12, 27.16], [-4.13, -0.74, 27.16], [-4.13, 0.99, 27.16], [-6.3, -2.78, 26.66], [-6.96, 0.12, 26.23], [-8.48, 1.0, 26.23], [-8.48, -0.75, 26.23], [-8.97, 0.13, 24.82], [-7.47, -0.74, 24.82], [-7.47, 0.99, 24.82], [-4.63, 0.12, 24.37], [-0.26, 5.91, 23.89], [-6.8, -1.88, 23.91], [-6.79, 2.12, 23.89], [-2.37, 0.13, 22.44], [-5.81, 2.16, 22.42], [-5.84, -1.87, 22.47], [-7.93, 0.19, 22.07], [-3.73, 0.15, 21.48], [-5.22, 1.02, 21.37], [-5.26, -0.71, 21.42], [-5.7, 0.04, 19.83], [-4.17, -0.84, 20.05], [-4.11, 0.92, 19.91], [-6.4, -3.13, 20.07], [-6.89, -0.03, 18.47], [-7.86, 1.49, 18.81], [-7.83, -1.45, 18.85], [-7.22, -2.77, 29.33], [-0.82, 5.11, 29.34], [-0.81, 0.92, 29.34], [-2.96, 3.02, 28.75], [-8.66, -2.77, 28.62], [-0.11, 3.87, 28.62], [-0.1, 2.16, 28.62], [-0.6, 3.02, 27.16], [-9.14, -3.63, 27.16], [-9.15, -1.91, 27.16], [-1.28, 0.12, 26.66], [-1.94, 3.02, 26.23], [-3.46, 3.9, 26.23], [-3.47, 2.14, 26.23], [-3.96, 3.02, 24.82], [-2.45, 2.15, 24.82], [-2.45, 3.89, 24.82], [-9.64, -2.77, 24.37], [-5.29, 2.97, 23.91], [-1.81, 0.99, 23.87], [-1.75, 5.03, 23.89], [-7.32, -2.79, 22.55], [-0.74, 5.04, 22.47], [-0.83, 1.02, 22.44], [-3.06, 2.89, 22.14], [-8.63, -2.78, 21.59], [-0.02, 3.96, 21.47], [-0.15, 2.21, 21.52], [-0.61, 3.14, 20.0], [-9.12, -3.7, 20.19], [-8.96, -1.86, 20.04], [-0.85, 0.12, 19.7], [-2.31, 3.27, 19.76], [-3.67, 4.02, 18.92], [-3.38, 2.2, 19.04], [-2.21, 5.92, 29.33], [-5.84, 8.01, 29.34], [-5.83, 3.82, 29.34], [-7.97, 5.91, 28.75], [-3.64, 5.92, 28.62], [-5.12, 6.77, 28.62], [-5.12, 5.06, 28.62], [-5.62, 5.91, 27.16], [-4.13, 5.06, 27.16], [-4.13, 6.78, 27.16], [-6.3, 3.02, 26.66], [-6.96, 5.91, 26.23], [-8.48, -4.79, 26.23], [-8.48, 5.04, 26.23], [-8.97, 5.92, 24.82], [-7.47, 5.05, 24.82], [-7.47, 6.78, 24.82], [-4.63, 5.91, 24.37], [-0.29, 0.12, 23.85], [-6.79, 3.86, 23.94], [-6.79, -3.62, 23.95], [-2.26, 5.91, 22.51], [-5.77, 7.96, 22.57], [-5.78, 3.9, 22.56], [-8.12, 5.91, 21.86], [-3.61, 5.9, 21.61], [-5.08, 6.8, 21.68], [-5.1, 5.06, 21.68], [-5.73, 5.94, 20.35], [-4.18, 5.02, 20.2], [-4.15, 6.79, 20.2], [-6.41, 3.46, 20.0], [-6.98, 5.94, 19.31], [-8.44, -4.83, 19.23], [-8.41, 5.07, 19.27]], "relaxed_positions_A": [[-6.7, -0.0, 6.5], [-2.47, 3.31, 7.18], [-4.98, 2.0, 7.18], [-2.6, 0.48, 7.18], [-6.69, 3.86, 7.85], [-4.11, 4.28, 8.42], [-8.34, 5.89, 8.41], [-7.63, 1.42, 8.42], [-3.35, 1.93, 9.21], [-5.83, 5.33, 9.81], [-8.39, 3.87, 9.81], [-5.85, 2.38, 9.81], [-6.69, -0.0, 10.48], [-4.19, 0.47, 11.18], [-1.66, 1.93, 11.18], [-4.19, 3.4, 11.18], [-6.69, 3.86, 11.83], [-5.85, 1.45, 12.52], [-1.67, 0.0, 12.52], [-9.2, 4.34, 12.52], [-3.36, 1.96, 13.2], [-7.54, 2.4, 13.96], [-5.04, 3.88, 13.92], [-7.5, 5.29, 13.95], [-6.71, -0.03, 14.55], [-2.5, 3.45, 15.17], [-5.13, 1.93, 15.2], [-2.43, 0.47, 15.11], [-6.74, 3.85, 16.08], [-4.17, 4.38, 16.66], [-5.04, -0.09, 16.53], [-7.51, 1.4, 16.74], [-3.32, 1.92, 16.88], [-4.9, 6.02, 18.32], [-9.02, 3.38, 18.15], [-5.48, 1.56, 18.18], [-0.01, -0.0, 6.5], [-5.82, -2.49, 7.18], [-8.32, -3.8, 7.18], [-5.94, 6.28, 7.18], [-0.0, 3.86, 7.85], [-7.45, -1.52, 8.42], [-1.66, 5.89, 8.41], [-0.94, 1.42, 8.42], [-6.69, -3.86, 9.21], [-9.18, -0.46, 9.81], [-1.7, 3.87, 9.81], [-9.2, -3.41, 9.81], [-0.0, -0.0, 10.48], [-7.54, 6.26, 11.18], [-5.0, 7.72, 11.18], [-7.53, -2.4, 11.18], [-10.03, -1.93, 11.83], [-9.2, -4.34, 12.52], [-5.02, 5.79, 12.52], [-2.51, 4.34, 12.52], [-6.7, 7.69, 13.24], [-0.81, 2.4, 13.9], [-8.35, -1.96, 13.93], [-0.86, 5.31, 13.89], [-9.97, 5.81, 14.54], [-5.84, -2.4, 15.23], [-8.35, -3.91, 15.34], [-5.79, 6.22, 15.29], [-10.01, -1.9, 15.93], [-7.53, -1.41, 16.73], [-8.36, 5.74, 17.22], [-0.76, 1.45, 16.59], [-6.64, 7.69, 17.17], [-9.27, -0.29, 18.04], [-1.62, 3.48, 17.9], [-9.14, -3.09, 18.1], [-3.35, 5.79, 6.5], [-9.16, 3.31, 7.18], [-1.63, 7.79, 7.18], [-9.29, 0.48, 7.18], [-3.35, -1.93, 7.85], [-0.76, 10.07, 8.42], [-5.0, 0.1, 8.41], [-4.28, 7.21, 8.42], [-0.0, 7.72, 9.21], [-2.49, -0.46, 9.81], [-5.05, -1.92, 9.81], [-2.51, 8.18, 9.81], [-3.35, 5.79, 10.48], [-0.85, 6.26, 11.18], [-8.34, 1.93, 11.18], [-0.84, 9.19, 11.18], [-3.34, 9.65, 11.83], [-2.51, 7.24, 12.52], [-8.36, 0.0, 12.52], [-5.85, -1.45, 12.52], [-10.01, 1.93, 13.2], [-4.19, 8.17, 13.85], [-1.6, 9.7, 13.85], [-4.22, -0.43, 13.84], [-3.37, 5.78, 14.52], [-9.21, 3.43, 15.26], [-1.73, 7.68, 15.1], [-9.12, 0.44, 15.15], [-3.24, -1.87, 15.79], [-0.88, 10.48, 16.67], [-1.81, 5.67, 16.64], [-3.88, 7.33, 16.57], [-0.13, 7.5, 16.89], [-3.12, -0.31, 17.95], [-4.81, -2.32, 17.67], [-1.94, 8.76, 17.9], [-7.22, 3.06, 29.44], [-0.82, 10.94, 29.44], [-0.82, 6.75, 29.44], [-2.96, 8.85, 28.86], [-8.66, 3.06, 28.72], [-0.11, 9.7, 28.72], [-0.1, 7.99, 28.72], [-0.61, 8.85, 27.26], [-9.14, 2.2, 27.26], [-9.15, 3.92, 27.26], [-1.28, 5.95, 26.77], [-1.94, 8.85, 26.33], [-3.46, -1.86, 26.33], [-3.47, 7.97, 26.33], [-3.96, 8.85, 24.92], [-2.45, 7.98, 24.92], [-2.45, 9.72, 24.92], [-9.65, 3.06, 24.47], [-5.3, -2.67, 23.98], [-1.76, 6.83, 23.97], [-1.82, -0.71, 23.96], [-7.32, 3.07, 22.59], [-0.83, 10.84, 22.51], [-0.74, 6.81, 22.53], [-3.02, 8.83, 22.2], [-8.63, 3.05, 21.63], [-0.16, 9.64, 21.57], [-10.06, 2.11, 21.51], [-0.6, 8.74, 20.03], [-8.96, 2.19, 20.08], [-9.1, 3.98, 20.25], [-1.64, 5.94, 19.94], [-2.27, 8.45, 19.87], [-3.42, 9.51, 19.33], [-3.63, 7.79, 18.94], [-2.21, 0.17, 29.44], [-5.84, 2.26, 29.44], [-5.83, -1.94, 29.44], [-7.97, 0.16, 28.86], [-3.64, 0.17, 28.72], [-5.12, 1.02, 28.72], [-5.12, -0.69, 28.72], [-5.62, 0.16, 27.26], [-4.13, -0.7, 27.26], [-4.13, 1.02, 27.26], [-6.3, -2.74, 26.77], [-6.96, 0.16, 26.33], [-8.48, 1.04, 26.33], [-8.48, -0.72, 26.33], [-8.97, 0.16, 24.92], [-7.47, -0.71, 24.92], [-7.47, 1.03, 24.92], [-4.63, 0.16, 24.47], [-0.26, 5.95, 23.96], [-6.81, -1.84, 23.98], [-6.79, 2.15, 23.97], [-2.36, 0.16, 22.52], [-5.82, 2.18, 22.49], [-5.85, -1.83, 22.51], [-7.95, 0.11, 21.37], [-3.71, 0.19, 21.53], [-5.19, 1.06, 21.43], [-5.23, -0.7, 21.43], [-5.65, 0.09, 19.89], [-4.09, -0.79, 20.11], [-4.09, 0.98, 19.98], [-6.39, -3.08, 20.07], [-6.98, 0.0, 18.64], [-7.94, 1.52, 18.89], [-7.9, -1.42, 18.96], [-7.22, -2.73, 29.44], [-0.82, 5.15, 29.44], [-0.82, 0.96, 29.44], [-2.96, 3.05, 28.86], [-8.66, -2.73, 28.72], [-0.11, 3.91, 28.72], [-0.1, 2.2, 28.72], [-0.61, 3.06, 27.26], [-9.14, -3.6, 27.26], [-9.15, -1.87, 27.26], [-1.28, 0.16, 26.77], [-1.94, 3.06, 26.33], [-3.46, 3.94, 26.33], [-3.47, 2.18, 26.33], [-3.96, 3.06, 24.92], [-2.45, 2.19, 24.92], [-2.45, 3.93, 24.92], [-9.65, -2.74, 24.47], [-5.29, 3.01, 23.98], [-1.82, 1.02, 23.96], [-1.75, 5.08, 23.98], [-7.33, -2.75, 22.59], [-0.75, 5.08, 22.53], [-0.83, 1.04, 22.52], [-2.95, 3.04, 22.23], [-8.66, -2.76, 21.62], [-0.07, 3.97, 21.53], [-0.19, 2.23, 21.58], [-0.68, 3.12, 20.06], [-9.16, -3.69, 20.23], [-9.05, -1.91, 20.06], [-0.87, 0.12, 19.76], [-2.36, 3.31, 19.79], [-3.67, 4.09, 18.91], [-3.44, 2.24, 19.04], [-2.21, 5.96, 29.44], [-5.84, 8.05, 29.44], [-5.83, 3.86, 29.44], [-7.97, 5.95, 28.86], [-3.64, 5.96, 28.72], [-5.12, 6.81, 28.72], [-5.12, 5.1, 28.72], [-5.62, 5.95, 27.26], [-4.13, 5.09, 27.26], [-4.13, 6.82, 27.26], [-6.3, 3.05, 26.77], [-6.96, 5.95, 26.33], [-8.48, -4.75, 26.33], [-8.48, 5.08, 26.33], [-8.97, 5.96, 24.92], [-7.47, 5.09, 24.92], [-7.47, 6.82, 24.92], [-4.63, 5.95, 24.47], [-0.29, 0.15, 23.94], [-6.8, 3.9, 24.02], [-6.8, -3.57, 24.02], [-2.27, 5.94, 22.57], [-5.79, 7.99, 22.62], [-5.8, 3.93, 22.62], [-8.08, 5.99, 21.95], [-3.63, 5.93, 21.67], [-5.09, 6.84, 21.72], [-5.12, 5.08, 21.71], [-5.74, 5.98, 20.36], [-4.2, 5.05, 20.22], [-4.16, 6.82, 20.24], [-6.42, 3.51, 20.02], [-6.97, 5.99, 19.28], [-8.47, -4.81, 19.24], [-8.41, 5.1, 19.28]], "largest_force_eV_per_A": 0.041}, "notes_on_the_results": {"warnings": ["The joined cell has rearranged, moving an atom of V in V₃Ge by 1.2 Å, and another search could end elsewhere."]}, "run_times": ["structure search with the learned potential PET-MAD and D3 (248 atoms): 1,019 s on 16 vCPUs (AMD EPYC).", "r²SCAN+rVV10 relaxation of a slab in our DFT code, 5 runs (108 to 248 atoms): 82 to 905 s each on 16 vCPUs (AMD EPYC).", "r²SCAN+rVV10 single point of a slab in our DFT code, 2 runs (248 atoms): 245 to 257 s each on 60 vCPUs (AMD EPYC).", "r²SCAN+rVV10 single point of a slab in our DFT code, 3 runs (108 to 140 atoms): 47 to 244 s each on 16 vCPUs (AMD EPYC)."]}